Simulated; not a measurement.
{"formula": "Pt2ZnAl", "space_group": "P4/mmm", "property": "optical response and colour of a metal", "method": {"name": "r²SCAN", "program": "dft", "known_error": "In our tests on 21 metals, its reflectance near 633 nm missed the measured one by 4 percentage points in the median, but by 19 to 28 in copper, TiN and AuAl₂, and in an earlier test by 38 in VN."}, "notes": ["The spectrum is that of independent particles, without local fields or spin–orbit coupling. The free electrons' damping isn't calculated, but taken as 0.1 eV. The transitions between bands are smeared by 0.1 eV, and their lifetimes, which would smooth peaks and dips, are left out.", "A reflectance is a flat surface's at normal incidence, and the colour is that of its mirror reflection in daylight. They and ε are means over polarisations. The film is free-standing and has that mean ε, and the sunlight is AM1.5G. The sphere is far smaller than the wavelength, and a value for a range is a mean over photon energy. The dip is the lowest clear local minimum from 390 to 750 nm, and its place is only rough.", "The lowest plasmon is taken as the first energy at which ε₁ rises through zero with an ε₂ under 2, or under 5 if that zero is sharp. The strongest peak of energy loss can lie far higher. Over 8 eV ε₁ often grazes zero, so the plasmon can be many eV wide, and another zero could have counted. Its energy hasn't been tested against measurement."], "structure": {"cell": {"a": 2.836, "c": 7.088}, "sites": [["Pt", "2g", 0, 0, 0.2621], ["Zn", "1c", 0.5, 0.5, 0], ["Al", "1d", 0.5, 0.5, 0.5]], "relaxed_in": "r²SCAN", "starting_structure": "a calculated one from the Alexandria database"}, "values": {"unscreened_plasma_energy_of_free_electrons_eV": 7.45, "least_unscreened_plasma_energy_over_polarisations_eV": 6.29, "polarisation_of_plasmon_and_onset": "along c", "lowest_plasmon_eV": 18.35, "interband_onset_eV": null, "reflectance_percent": {"450 nm": 44, "550 nm": 47, "633 nm": 58, "650 nm": 59}, "permittivity_at_633_nm": {"ε1": -4.9, "ε2": 9.6}, "dip_in_reflectance": {"wavelength_nm": 500, "reflectance_percent": 42}, "interband_ε2": {"0.5 eV": 18, "0.75 eV": 14, "1 eV": 14, "1.25 eV": 13, "1.5 eV": 11, "2 eV": 8.8, "3 eV": 13, "5 eV": 6.4}, "plasmonic_quality_−ε1/ε2_at_633_nm": 0.51, "colour_CIELAB": {"L*": 76, "a*": 8, "b*": 6, "C*": 10}, "sunlight_absorbed_by_an_opaque_piece_percent": 36, "daylight_through_a_10_nm_film_percent": 41, "width_of_hyperbolic_range_eV": 0.0, "absorption_of_a_small_sphere_in_water_um2_per_um3": {"400 to 700 nm": 19, "700 to 1350 nm": 6.1}, "mean_interband_ε2_from_800_to_2500_nm": 14}, "ground_state": {"method": "r²SCAN", "program": "dft", "energy_above_hull_meV_per_atom": 16, "magnetic_order": "none"}, "notes_on_the_results": {"notes": ["The free electrons' plasma energy is 7.45 eV (6.3 across c and 9.4 along c). The plasmon is given for light polarised along c, where the crystal conducts best. That polarisation's ε₁ first rises through zero at 5.10 eV, but with an ε₂ of 4.7 that is too damped to count as a plasmon. With such a loss a zero counts only if its width is under a fifth of its energy, and this one's width is 2.47 eV. The lowest zero that is sharp, or has little loss, is the plasmon at 18.35 eV.", "Up to 8 eV, the mean ε₂ of the transitions between bands has a local peak of 13 at 3.0 eV. For light polarised along c, the ε₂ of the transitions between bands is already over 1 at 0.3 eV, the lowest energy that is looked at, so no onset is given. A clear window, in which it stays under 1 just above the plasmon, is looked for only where the plasmon lies under 5 eV.", "At 633 nm, by axis, ε is 0.11 + 12i across c and −15 + 5.3i along c. Depending on the polarisation, it reflects 45% across c and 85% along c, a contrast of 40 points.", "Between 0.5 and 5 eV, a small sphere of it in water absorbs with its most prominent peak at 2.28 eV, where its cross-section for each volume is 24 μm² per μm³ and ε is −5.1 + 6.2i for the polarisation that absorbs most. By 5 eV that cross-section has risen further, to 65. The sphere's plasmon needs ε₁ near −3.5 and a small ε₂.", "From 1.95 eV to 3.87 eV, ε₁ is negative for one polarisation and positive for another, and that is the widest of several such stretches. But to count as hyperbolic it has to be larger in size than ε₂ in both, and no such range is 0.05 eV wide. Within that stretch it comes nearest at 2.43 eV, where ε is 3.4 + 11i across c and −2.6 + 8.4i along c."]}, "run_times": {"this_property": ["r²SCAN single point with independent-particle optics (4 atoms, 968 k-points, 484-point k-mesh for the optics, 56 bands, k·p interpolation between the k-points): 36 s on 4 vCPUs (AMD EPYC)."]}}